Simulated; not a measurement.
{"formula": "Bi2Se3", "space_group": "P2_1/m", "property": "lattice thermal conductivity", "of": {"temperature_K": 300}, "method": {"name": "the phonons' Boltzmann equation with three-phonon, four-phonon and isotope scattering, and wave-like tunnelling between branches, on forces from r²SCAN+rVV10", "program": "The DFT code, phono3py 4.13 and FourPhonon 1.3, with our own scripts for the force constants", "known_error": "In our test of r²SCAN near 300 K on 7 crystals with such strongly damped phonons, it was typically a factor of 1.4 from the measured value, and mostly too low."}, "notes": ["The conductivity is a mean over directions, for the perfect lattice as it is at 0 K, whether or not that survives to this temperature.", "The force constants were fitted to the forces in 142 randomly displaced supercells, with Born charges found by perturbation theory with r²SCAN.", "The strongest bonds set the cubic forces' share, which says little of a loosely held atom.", "The carriers' medians are weighted by the heat that each mode carries, and that of the free path needn't be the product of the other two. These medians follow whichever modes still carry the heat, so more scattering can raise them.", "The carriers' speed along a direction is only its part that way, and the figures that name no direction are of the mean.", "Branches are counted from the lowest at each wavevector.", "The phonons' mesh has 945 wavevectors, and a listed mode's share of the heat is that of all its equivalent wavevectors together. The modes nearest Γ also stand for the longer waves that the mesh misses, so their shares, and those of the lowest frequencies, depend on the mesh.", "Tunnelling between branches is in the conductivity, and is left out of the shares of the heat and of the medians.", "An element's sites are numbered in the order in which the structure lists them.", "Wavevectors q are in the reciprocal axes of the conventional cell.", "The vibrations are calculated without spin–orbit coupling, which can shift them with such heavy atoms.", "The remaining notes are on the crystal's structure and ground state.", "The ground state's two gaps alone don't show whether spin–orbit coupling has inverted the bands.", "Without spin–orbit coupling, the gap in r²SCAN+rVV10 of a compound of Pb, Bi or Po can be far wider than the real one, as it is in PbTe and Bi₂Te₃.", "With spin–orbit coupling a gap in r²SCAN+rVV10 is usually too narrow, unless the bands are inverted, so it needn't be nearer the real one than the gap without."], "caution": "Some of these results are doubtful; see the notes after them.", "structure": {"cell": {"a": 7.186, "b": 4.129, "c": 10.518, "beta": 99.43}, "sites": [["Bi", "2e", 0.1417, 0.25, 0.1412], ["Bi", "2e", 0.2668, 0.25, 0.5168], ["Se", "2e", 0.5306, 0.25, 0.3313], ["Se", "2e", 0.7614, 0.25, 0.0248], ["Se", "2e", 0.9483, 0.25, 0.6626]], "relaxed_in": "r²SCAN+rVV10", "starting_structure": "a calculated one from the Open Quantum Materials Database"}, "values": {"conductivity_W_per_m_K": 0.9, "conductivity_by_axis_W_per_m_K": {"a": 0.64, "b": 1.3, "c": 0.74}, "principal_conductivities_W_per_m_K": [0.55, 0.88, 1.3], "isotopically_pure_conductivity_W_per_m_K": 0.91, "conductivity_in_100_nm_grains_W_per_m_K": 0.71, "conductivity_by_axis_within_one_100_nm_grain_W_per_m_K": {"a": 0.48, "b": 1.1, "c": 0.55}, "frequency_below_which_heat_is_carried_in_100_nm_grains_cm-1": {"50%": 26, "90%": 91}, "percent_of_heat_by_the_lowest_three_branches_in_100_nm_grains": 63, "lattice_thermal_diffusivity_mm2_per_s": 0.68, "isochoric_heat_capacity_MJ_per_m3_K": 1.32, "heat_carriers": {"median_free_path_nm": 19, "median_speed_km_per_s": 1.2, "median_lifetime_ps": 15, "percent_of_heat_capacity_that_carries_half_the_heat": 0.84}, "heat_carriers_along_the_best_direction": {"median_speed_km_per_s": 1.0, "median_lifetime_ps": 10, "percent_of_heat_capacity_that_carries_half_the_heat": 0.94}, "heat_carriers_along_the_worst_direction": {"median_speed_km_per_s": 0.83, "median_lifetime_ps": 31, "percent_of_heat_capacity_that_carries_half_the_heat": 0.21}, "frequency_below_which_heat_is_carried_cm-1": {"50%": 20, "90%": 74}, "percent_of_heat_by_frequency_cm-1": {"0 to 20": 45, "20 to 40": 32, "40 to 60": 8, "60 to 80": 5, "80 to 100": 3, "100 to 120": 2, "over 120": 4}, "percent_of_heat_by_branch": {"1": 27, "2": 24, "3": 21, "4": 4, "5": 2, "6": 1, "7 to 30": 20}, "modes_that_carry_the_most_heat": [{"branch": 3, "at": "q = (0, 1/15, 0)", "equivalent_wavevectors": 2, "frequency_cm-1": 17, "speed_km_per_s": 3.1, "lifetime_ps": 35, "percent_of_heat": 2.7}, {"branch": 3, "at": "q = (0, 0, 1/7)", "equivalent_wavevectors": 2, "frequency_cm-1": 12, "speed_km_per_s": 2.7, "lifetime_ps": 48, "percent_of_heat": 2.2}, {"branch": 2, "at": "q = (1/9, 0, −1/7)", "equivalent_wavevectors": 2, "frequency_cm-1": 8, "speed_km_per_s": 1.3, "lifetime_ps": 190, "percent_of_heat": 2.1}, {"branch": 3, "at": "q = (1/9, 0, 0)", "equivalent_wavevectors": 2, "frequency_cm-1": 12, "speed_km_per_s": 2.2, "lifetime_ps": 55, "percent_of_heat": 2.1}, {"branch": 1, "at": "q = (0, 1/15, 1/7)", "equivalent_wavevectors": 4, "frequency_cm-1": 9, "speed_km_per_s": 1.3, "lifetime_ps": 88, "percent_of_heat": 1.9}, {"branch": 1, "at": "q = (0, 1/15, 0)", "equivalent_wavevectors": 2, "frequency_cm-1": 6, "speed_km_per_s": 1.2, "lifetime_ps": 160, "percent_of_heat": 1.8}, {"branch": 2, "at": "q = (1/9, 0, 0)", "equivalent_wavevectors": 2, "frequency_cm-1": 7, "speed_km_per_s": 1.6, "lifetime_ps": 98, "percent_of_heat": 1.8}, {"branch": 3, "at": "q = (1/9, 1/15, 0)", "equivalent_wavevectors": 4, "frequency_cm-1": 20, "speed_km_per_s": 2.8, "lifetime_ps": 17, "percent_of_heat": 1.7}], "heat_capacity_weighted_anharmonic_linewidth_percent_of_frequency": 5.7, "cubic_forces_at_classical_thermal_displacements_percent_of_harmonic": 21, "four_phonon_percent_of_heat_carrying_phonons_scattering": 10, "tunnelling_percent_of_conductivity": 20}, "measured": ["Measured on Bi2Se3 (tetradymite, R-3m): thermal conductivity 2.4 W/(m K) (300 K).", "Measured on Bi2Se3 (R-3m): thermal conductivity 2.5 W/(m K) (in the basal plane, 300 K).", "Measured on Bi2Se3 (R-3m): thermal conductivity 1.8 W/(m K) (300 K, less the electrons' part).", "Measured on Bi2Se3 (R-3m): thermal conductivity 0.024 W/(cm K) (298 K, lattice part).", "Measured on Bi2Se3 (R-3m): thermal conductivity 1.63 W/(m K) (roughly, in the basal plane, the lattice's part, at room temperature, on a bulk sample).", "Measured on Bi2Se3 (R-3m): thermal conductivity 2.4 W/(m K) (298 K).", "Measured on Bi2Se3 (R-3m): thermal conductivity 2.39 W/(m K) (in the basal plane, 300 K, less the electrons' part, lattice part)."], "ground_state": {"method": "r²SCAN+rVV10", "program": "dft", "energy_above_hull_meV_per_atom": 36, "magnetic_order": "none"}, "notes_on_the_results": {"notes": ["The direction of the lowest principal value lies 31° from a.", "The conductivity would be 9% higher without four-phonon scattering, and unchanged in the relaxation-time approximation.", "Our own correction for the longest sound waves, which phono3py's mesh samples poorly, gives 11% of the conductivity.", "The grains' walls are taken to scatter every phonon. The conductivity in grains includes 0.18 W/(m K) of tunnelling, which was calculated again with the walls' scattering added to the modes' widths. The values by axis within one grain include tunnelling.", "Tunnelling isn't calculated again for the mean values without four-phonon scattering and with one isotope of each element, but is held at 0.18 W/(m K).", "By the fitted force constants, the lowest optical mode at Γ is 31 cm⁻¹, moving the atoms mostly along b, with 85% of its kinetic energy on Bi (43% on Bi2 and 42% on Bi1) and 15% on Se; and the lowest mode of the waves that double the cell, at q = (0, 0, 1/2), is 15 cm⁻¹, moving the atoms mostly along a, with 65% of its kinetic energy on Bi (49% on Bi2 and 16% on Bi1) and 35% on Se (14% on Se3 and 12% on Se1). Under 40 cm⁻¹ the fit can be off by tens of cm⁻¹, and can hide a weak instability. A mode can be low because its atoms are heavy, so these shares needn't show which atom is held most loosely.", "At 300 K its phonons are strongly damped. Heat then also shifts their frequencies, which is left out, and can change the value by a third or more.", "A separate calculation of its harmonic spectrum, by frozen waves, found no imaginary mode at its own wavevectors.", "The remaining notes are on the crystal's structure and ground state.", "The crystal lies 36 meV per atom above another structure of this formula, a measured one (COD 9011965) in space group R-3m."]}, "run_times": {"this_property": ["Drawing of randomly displaced supercells: 1 s on 4 vCPUs (AMD EPYC).", "r²SCAN+rVV10 single point, 146 runs: from 8 s (30 atoms, 2×2×2 k-mesh) to 63 s (50 atoms, 24 k-points) on 16 vCPUs (AMD EPYC), summing to 41 min.", "r²SCAN DFPT permittivity and Born charges with their ground state (10 atoms, 80 k-points, further k-points of its own for the field's response): 1.7 min on 16 vCPUs (AMD EPYC).", "phono3py and FourPhonon, phonon Boltzmann transport with three-phonon scattering and randomly sampled four-phonon processes, after a fit of force constants to given forces (10 atoms, 945 three-phonon q-points): 7.1 min on 16 vCPUs (AMD EPYC).", "Together these used 13 vCPU-hours."]}}